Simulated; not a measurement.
{"formula": "Ba3SbP", "space_group": "P2_1/c", "property": "Bader charges", "method": {"name": "r²SCAN+rVV10, with Bader's analysis of the density", "program": "our DFT code", "known_error": "In our tests on over 100 crystals, our DFT code's and VASP's mean charges of an element differed by 0.01 e in the median, and by about 0.3 e at most, in perchlorates, where our DFT code's match a calculation with all the electrons."}, "notes": ["A Bader charge is not an oxidation state: in a salt it's usually smaller, and in an alloy it also counts how the atoms share the space.", "Our own script averages the atoms' charges, and gives any maximum of the density on a bond between two like atoms of a non-metal or metalloid to those atoms.", "The values leave out spin–orbit coupling.", "The remaining notes are on the crystal's structure and ground state.", "Without spin–orbit coupling, a narrow gap in r²SCAN+rVV10 of a compound of Sb, Te, Hg or Tl can be too wide as well as too narrow."], "structure": {"cell": {"a": 9.634, "b": 8.948, "c": 9.319, "beta": 100.26}, "sites": [["Ba", "4e", 0.0464, 0.0005, 0.2192], ["Ba", "4e", 0.2602, 0.6109, 0.0783], ["Ba", "4e", 0.3718, 0.2082, 0.9793], ["Sb", "4e", 0.4062, 0.5654, 0.7628], ["P", "4e", 0.0636, 0.216, 0.5159]], "relaxed_in": "r²SCAN+rVV10", "starting_structure": "a calculated one from the Alexandria database"}, "values": {"mean_charges_e": {"Ba": 1.25, "Sb": -1.86, "P": -1.9}, "mean_basin_volumes_Å3": {"Ba": 31.9, "Sb": 58.1, "P": 43.8}}, "ground_state": {"method": "r²SCAN+rVV10", "program": "our DFT code", "energy_above_hull_meV_per_atom": 29, "magnetic_order": "none"}, "run_times": {"this_property": ["Our DFT code, r²SCAN+rVV10 single point with Bader charges (20 atoms, 54 k-points): 33 s on 16 vCPUs (AMD EPYC)."]}}